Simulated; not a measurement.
{"subject": "Diffusion of one Pd adatom at a B step (with a triangular microfacet) of fcc Co(111)", "series": ["Adatoms at a B step (with a triangular microfacet) of fcc Co(111), in which the adatom changes", "Pd adatoms at a B step (with a triangular microfacet) of metals' close-packed faces, in which the substrate's metal changes"], "substrate": "The cell has Co₉₆ and one adatom, in 10.06 × 11.80 Å at 90°, and is 24.5 Å high. It was cut from the fcc crystal (a = 3.557 Å in RPBE), with close-packed rows along x, and its lowest 48 atoms are held. The slab is the vicinal (3 3 2) face, whose straight steps have no kinks and lie only five or six rows apart. In RPBE the slab's moments of over 0.3 μB are all parallel. The clean slab was relaxed in each semilocal method, also from one random shake, which found nothing lower by over 0.02 eV. No other reconstruction was tried, whatever the real face does.", "method": {"RPBE": "Plane-wave PAW in the DFT code, with a cutoff of 420 eV (the middle of a smooth one), 3 × 3 k-points centred on Γ, Gaussian smearing of 0.15 eV extrapolated to zero, and a dipole correction. Spin is collinear, with a free moment. Each site and saddle is converged to 0.03 eV/Å on DFT's own forces, and each saddle's DFT curvature along its path is negative or nearly zero, unless a doubt says otherwise. Forces had an SCF tolerance of 1e-6 eV an atom, which is looser than the default. Each energy had the default, and the program's search for lower electronic states. In a magnetic slab that search keeps the order of the slab's moments.", "r²SCAN+rVV10": "Converged in the same way at its own lattice constant (-1.5%), with a cutoff of 510 eV. RPBE's points didn't give its barriers, so it had a search of its own, from those paths.", "search": "The learned potential PET-OMat-S v1.0.0 and then PET-MAD-S v1.6.0, corrected to this case's 49 RPBE points, proposed the structures. From 17 unlike places it found 7 sites and traced 5 paths between sites, and 3 exchanges with one surface atom, of which DFT followed the lowest if it came within about 0.6 eV of the hops. Every energy here is DFT's, but which sites a saddle joins, and the stability of each point in other directions, rest on that corrected potential.", "left_out": "The energies have no zero-point or thermal part, and no spin–orbit coupling. The cell is neutral, and the surface has no defects but those named."}, "known_errors": ["Against 5 measured barriers along steps, r²SCAN+rVV10's median error is 35% (0.27 eV), and against 10 measured Ehrlich–Schwoebel barriers it is 0.15 eV (120% of their mean size), with 0.68 eV the worst. PBEsol's are 39% and 136%, and RPBE's 30% and 98%. Always guessing the median measured value would err by 18% and 0.05 eV (44%), so both miss our marks. It was noticed afterwards that one measured descent probably counts from a trap at the step's brink. Counted so, r²SCAN+rVV10's median error falls to 0.10 eV (85%), which still misses. Real steps have kinks, at which descent can be easier. On flat faces, mostly of metals, r²SCAN+rVV10's barriers have a median error of 26% against 87 measurements, which misses our mark of 20%.", "Against 26 measured adsorption energies of metal atoms, nearly all on metals, r²SCAN+rVV10's median error is 26% (0.53 eV; always guessing the measured median gives 15%), and it binds too strongly in 21. That misses our mark of 10%.", "A harder search from other starts, begun on another potential, was made for 7 random cases of this sort (1 slower one had not ended, and may do worse). It changed none of 27 barriers by over 0.03 eV, and 1 more had a value in only one of the searches. Rearranged structures are only met by chance, and it met one over 0.1 eV below the usual search's lowest in none of those cases.", "In 4 random cases at steps, one more layer with a finer k-mesh and more vacuum changed barriers by a mean of 0.02 eV (4% of their mean size) and at most 0.05 eV, and adsorption energies by a mean of 0.01 eV (1% or less of their mean size) and at most 0.01 eV. It changed one case's Ehrlich–Schwoebel barriers by more, from +0.09 to -0.06 eV by a hop, and from -0.07 to -0.16 by exchange. Wider terraces weren't tried. "], "meanings": "An adsorption energy is from the clean slab and the free atom, and is negative where the atom binds. The terrace's hop runs along the step, between the first and second rows behind the edge's own. A barrier for descending counts from the lowest site at the brink, or from the terrace's if the brink has none. An Ehrlich–Schwoebel barrier is the descent's saddle less that of the terrace's hop. In an exchange the adatom takes the place of an atom of the edge, and pushes it out to the step's foot. Exchange on the terrace and along the foot isn't covered, though on some (100) faces it is the terrace's easier move.", "doubts": ["Some of these results are doubtful; see the notes after them."], "energies_eV": {"barrier for hopping on the terrace": {"RPBE": 0.079, "r²SCAN+rVV10": 0.074}, "barrier for hopping along the step's foot": {"RPBE": 0.261, "r²SCAN+rVV10": 0.215}, "barrier for descending by a hop": {"RPBE": 0.525, "r²SCAN+rVV10": 0.595}, "Ehrlich–Schwoebel barrier, by a hop": {"RPBE": 0.407, "r²SCAN+rVV10": 0.445}, "barrier for descending by exchange": {"RPBE": 0.233, "r²SCAN+rVV10": 0.036}, "Ehrlich–Schwoebel barrier, by exchange": {"RPBE": 0.114, "r²SCAN+rVV10": -0.115}, "energy at the step's foot, from the terrace": {"RPBE": -0.554, "r²SCAN+rVV10": -0.761}, "adsorption energy at the step's foot": {"RPBE": -3.409, "r²SCAN+rVV10": -4.678}}, "rates_per_second": {"about": "At 25, 100, 250 and 400 °C, for crossing one copy of that saddle from the site that its barrier counts from, by transition-state theory with no tunnelling or recrossing. Every method takes RPBE's prefactors, which treat the adatom alone, on a held slab, as a quantum harmonic oscillator. The prefactors haven't been checked against measurements, and an error of 0.1 eV in a barrier changes a rate 49-fold at 25 °C and 5.6-fold at 400 °C.", "hopping on the terrace": {"prefactor": "1.6e12, 1.6e12, 1.6e12, 1.6e12 (from vibrations of 2.0, 2.0 and 4.7 THz at the site, and 2.4 and 4.7 THz across the saddle)", "RPBE": "7.4e10, 1.4e11, 2.8e11, 4.1e11", "r²SCAN+rVV10": "8.9e10, 1.6e11, 3.1e11, 4.4e11"}, "hopping along the step's foot": {"prefactor": "1.4e12, 1.4e12, 1.4e12, 1.4e12 (from vibrations of 1.9, 2.9 and 4.2 THz at the site, and 3.9 and 4.2 THz across the saddle)", "RPBE": "5.4e7, 4.2e8, 4.3e9, 1.6e10", "r²SCAN+rVV10": "3.3e8, 1.7e9, 1.2e10, 3.4e10"}, "descending by a hop": {"prefactor": "1.4e12, 1.4e12, 1.4e12, 1.4e12 (from vibrations of 1.8, 2.0 and 4.7 THz at the site, and 2.6 and 4.6 THz across the saddle)", "RPBE": "1.9e3, 1.1e5, 1.2e7, 1.6e8", "r²SCAN+rVV10": "1.2e2, 1.3e4, 2.6e6, 4.9e7"}, "descending by exchange": {"prefactor": "1.6e12, 1.6e12, 1.6e12, 1.6e12 (assumed to be that for hopping on the terrace, so these rates may be tenfold off or more)", "RPBE": "1.8e8, 1.1e9, 9.1e9, 2.9e10", "r²SCAN+rVV10": "3.9e11, 5.2e11, 7.2e11, 8.6e11"}}, "sites_and_saddles_in_RPBE": {"terrace site": {"nearest_neighbours_A": "2 Co at 2.48, 1 Co at 2.49", "distance_beyond_the_edge's_row_A": -3.57, "height_over_the_edge's_row_A": 2.05, "most_displaced_atom_of_the_slab": "Co, by 0.07 Å", "adatom's_Bader_charge_e": -0.23, "adatom's_Hirshfeld_moment_muB_along_the_top_layer's": 0.34, "change_in_the_work_function_eV": -0.24, "atoms_around_the_adatom_A": "Pd 0.00 0.00 0.00; Co 1.30 -0.37 -2.08; Co -1.30 -0.37 -2.08; Co 0.00 1.83 -1.68; Co 0.00 -2.48 -2.45; Co 2.51 1.78 -1.70; Co -2.51 1.78 -1.70; Co 0.00 0.72 -3.91"}, "saddle on the terrace": {"energy_over_the_terrace_site_eV": 0.079, "nearest_neighbours_A": "2 Co at 2.44, 1 Co at 2.76", "distance_beyond_the_edge's_row_A": -3.12, "height_over_the_edge's_row_A": 2.07, "most_displaced_atom_of_the_slab": "Co, by 0.10 Å", "adatom's_Bader_charge_e": -0.23, "adatom's_Hirshfeld_moment_muB_along_the_top_layer's": 0.32, "change_in_the_work_function_eV": -0.23, "adatom's_rough_share_of_the_motion_along_the_path": 0.96, "atoms_around_the_adatom_A": "Pd 0.00 0.00 0.00; Co -0.54 -0.84 -2.22; Co 0.81 1.41 -1.82; Co -1.72 1.30 -1.72; Co 1.98 -0.78 -2.11; Co -0.50 3.44 -1.49; Co -3.03 -0.79 -2.18; Co 0.75 -2.93 -2.56; Co 3.29 1.35 -1.81; Co 0.76 0.28 -4.01"}, "site at the brink": {"energy_over_the_terrace_site_eV": -0.039, "nearest_neighbours_A": "1 Co at 2.46, 2 Co at 2.51", "distance_beyond_the_edge's_row_A": -1.24, "height_over_the_edge's_row_A": 2.03, "most_displaced_atom_of_the_slab": "Co, by 0.09 Å", "adatom's_Bader_charge_e": -0.27, "adatom's_Hirshfeld_moment_muB_along_the_top_layer's": 0.32, "change_in_the_work_function_eV": -0.18, "atoms_around_the_adatom_A": "Pd 0.00 0.00 0.00; Co 0.00 1.66 -1.81; Co 1.29 -0.54 -2.08; Co -1.29 -0.54 -2.08; Co 2.51 1.57 -1.76; Co -2.51 1.57 -1.76; Co 0.00 -2.65 -2.46; Co 0.00 0.58 -3.93"}, "saddle of the descent by a hop": {"energy_over_the_terrace_site_eV": 0.486, "nearest_neighbours_A": "2 Co at 2.40", "distance_beyond_the_edge's_row_A": 1.12, "height_over_the_edge's_row_A": 1.68, "most_displaced_atom_of_the_slab": "Co, by 0.09 Å", "adatom's_Bader_charge_e": -0.23, "adatom's_Hirshfeld_moment_muB_along_the_top_layer's": 0.33, "change_in_the_work_function_eV": -0.1, "adatom's_rough_share_of_the_motion_along_the_path": 0.98, "atoms_around_the_adatom_A": "Pd 0.00 0.00 0.00; Co 1.34 -0.80 -1.83; Co -1.34 -0.79 -1.83; Co 0.00 0.35 -3.56; Co 0.00 -2.87 -2.15; Co 3.78 -0.81 -1.85; Co -3.78 -0.81 -1.85; Co 1.26 2.49 -3.26; Co -1.26 2.49 -3.26"}, "saddle of the descent by exchange": {"energy_over_the_terrace_site_eV": 0.193, "nearest_neighbours_A": "1 Co at 2.46, 1 Co at 2.53, 1 Co at 2.55, 1 Co at 2.66, 1 Co at 2.74", "distance_beyond_the_edge's_row_A": -0.23, "height_over_the_edge's_row_A": 1.09, "most_displaced_atom_of_the_slab": "Co, by 1.87 Å, with its neighbours 1 Co at 2.25, 1 Co at 2.28, 1 Pd at 2.46, 1 Co at 2.54, 1 Co at 2.64 Å", "adatom's_Bader_charge_e": -0.4, "adatom's_Hirshfeld_moment_muB_along_the_top_layer's": 0.31, "change_in_the_work_function_eV": -0.07, "adatom's_rough_share_of_the_motion_along_the_path": 0.43, "atoms_around_the_adatom_A": "Pd 0.00 0.00 0.00; Co -0.52 2.22 -0.94; Co 1.24 -1.75 -1.35; Co -1.33 -1.72 -1.33; Co 2.43 0.38 -1.00; Co -2.50 0.46 -1.03; Co -0.06 -0.57 -3.09; Co 1.18 1.60 -2.72; Co -1.36 1.55 -2.92; Co 2.45 -0.57 -3.18; Co -2.57 -0.59 -3.19; Co -0.05 -3.82 -1.74"}, "site at the step's foot": {"energy_over_the_terrace_site_eV": -0.554, "nearest_neighbours_A": "1 Co at 2.58, 2 Co at 2.60, 2 Co at 2.61", "distance_beyond_the_edge's_row_A": 2.29, "height_over_the_edge's_row_A": 0.19, "most_displaced_atom_of_the_slab": "Co, by 0.05 Å", "adatom's_Bader_charge_e": -0.3, "adatom's_Hirshfeld_moment_muB_along_the_top_layer's": 0.3, "change_in_the_work_function_eV": -0.07, "atoms_around_the_adatom_A": "Pd 0.00 0.00 0.00; Co 0.00 -1.07 -2.35; Co 1.28 -2.19 -0.56; Co -1.28 -2.19 -0.56; Co 1.27 1.09 -2.00; Co -1.27 1.09 -2.00; Co 2.52 -1.05 -2.32; Co -2.52 -1.05 -2.33; Co 0.00 3.21 -1.63"}, "saddle along the step's foot": {"energy_over_the_terrace_site_eV": -0.293, "nearest_neighbours_A": "2 Co at 2.42, 2 Co at 2.75", "distance_beyond_the_edge's_row_A": 2.24, "height_over_the_edge's_row_A": 0.17, "most_displaced_atom_of_the_slab": "Co, by 0.19 Å", "adatom's_Bader_charge_e": -0.25, "adatom's_Hirshfeld_moment_muB_along_the_top_layer's": 0.31, "change_in_the_work_function_eV": -0.08, "adatom's_rough_share_of_the_motion_along_the_path": 0.94, "atoms_around_the_adatom_A": "Pd 0.00 0.00 0.00; Co 0.00 -2.36 -0.52; Co 0.00 1.22 -2.10; Co -1.24 -1.00 -2.24; Co 1.24 -1.00 -2.24; Co -2.50 -2.16 -0.51; Co 2.50 -2.16 -0.51; Co -2.50 1.13 -1.95; Co 2.50 1.13 -1.95; Co -1.26 3.27 -1.63; Co 1.26 3.27 -1.63; Co 0.00 -3.20 -2.71"}}, "clean_surface": {"work_function_eV": {"RPBE": 4.58, "r²SCAN+rVV10": 4.95}, "largest_Hirshfeld_moment_of_an_atom_muB": {"RPBE": 1.91, "r²SCAN+rVV10": 1.96}}, "free_atom": {"moment_muB": {"RPBE": 0.0, "r²SCAN+rVV10": 0.0}}, "notes_on_the_results": {"doubts": ["The separate search in r²SCAN+rVV10 gave a lower barrier for descending by exchange. Its saddle isn't quite RPBE's, so the difference may be a missed path's, and not the functional's."]}, "run_times": ["r²SCAN+rVV10 relaxation of a bulk metal in the DFT code (1 atoms): 13 s on 8 vCPUs (AMD EPYC).", "r²SCAN+rVV10 relaxation of a clean slab (96 atoms): 3,658 s on 16 vCPUs (Intel Xeon).", "RPBE relaxation of a bulk metal in the DFT code (1 atoms): 6 s on 8 vCPUs (AMD EPYC).", "RPBE relaxation of a clean slab, 2 runs (96 atoms): 119 to 541 s each on 16 vCPUs (Intel Xeon).", "search for sites and paths on the learned potential PET-OMat-S v1.0.0 (97 atoms): 601 s on 8 vCPUs (Intel Xeon).", "RPBE single points that steer the search in the DFT code, 13 runs (97 atoms): 13 to 25 s each on one H100.", "search for sites and paths on the learned potential PET-MAD-S v1.6.0, corrected to the DFT points so far, 7 runs (97 atoms): 340 to 1,251 s each on 8 vCPUs (AMD EPYC, Intel Xeon).", "RPBE points that settle a minimum, and its search for lower states, in the DFT code, 4 runs (97 atoms): 35 to 49 s each on one H100.", "RPBE points that settle a saddle, and its search for lower states, in the DFT code, 5 runs (97 atoms): 42 to 52 s each on one H100.", "RPBE single point of a clean slab, with the search for lower states, in the DFT code (96 atoms): 394 s on 16 vCPUs (AMD EPYC).", "RPBE states of a free atom in the DFT code (1 atoms): 18 s on 8 vCPUs (AMD EPYC).", "RPBE single points for the adatom's vibrations in the DFT code, 6 runs (97 atoms): 32 to 45 s each on one H100.", "r²SCAN+rVV10 single point of a clean slab, with the search for lower states, in the DFT code (96 atoms): 2,078 s on 16 vCPUs (Intel Xeon).", "r²SCAN+rVV10 states of a free atom in the DFT code (1 atoms): 108 s on 8 vCPUs (AMD EPYC).", "r²SCAN+rVV10 points that settle a minimum, and its search for lower states, in the DFT code, 5 runs (97 atoms): 126 to 277 s each on one H100.", "r²SCAN+rVV10 points that settle a saddle, and its search for lower states, in the DFT code, 5 runs (97 atoms): 160 to 282 s each on one H100.", "r²SCAN+rVV10 single points that steer the search in the DFT code (97 atoms): 89 s on one H100."]}